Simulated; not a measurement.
{"series": "CH3Cl*, on the clean faces of conductors", "what_changes": "the face", "about": "These values are gathered from the members' own records, and the series may have further members that aren't given here. A pair of members is compared in the methods that have both. The methods disagree on it if two put it in opposite orders, each by more than any stated margin, and it's otherwise too close to tell if one is within that margin. Signs are counted likewise. A percentage is null where the mean size is within the margin. Agreement between methods doesn't show that they're right.", "quantities": [{"quantity": "the energy of CH3Cl(g) → CH3Cl*, in eV", "methods_and_checks": ["Plane-wave PAW DFT. rev-vdW-DF2 made the structures and vibrations, from starts that learned potentials proposed, and r²SCAN+rVV10, optB88-vdW and RPBE are single points on those structures. optB88-vdW is close kin to rev-vdW-DF2, so their agreement shows little, and RPBE has no dispersion, so it binds large fragments too weakly. A star marks what is adsorbed. Each fragment is alone in its cell on a clean face, where a film that grows is crowded and rough. Energies are electronic, with no zero-point energy unless they say so. Against 9 binding energies of H, O and small molecules on Ru, Rh and Ir, derived from measurements, the mean absolute error was 0.33 eV (29% of the mean size) in rev-vdW-DF2, 0.49 (43%) in r²SCAN+rVV10, 0.33 (29%) in optB88-vdW and 0.29 (25%) in RPBE. In rev-vdW-DF2, all of them were too strong. RPBE's error is mostly that of NH₃ and two alkanes, which it binds too weakly or not at all. In rev-vdW-DF2, 7 differences between them of over 0.2 eV (0.61 on average) were 25% off, and 100% had the right sign. So rev-vdW-DF2 missed our pass mark (0.2 eV and 25%, with differences under 50% off and 85% right in sign). Trends between faces are barely tested. No measured case had a halogen, a precursor or a large ligand, or was on Mo or a compound."], "members": [{"member": "Al₃Sc(111)", "rev-vdW-DF2": -0.6, "r²SCAN+rVV10": -0.63, "optB88-vdW": -0.64, "RPBE": -0.1}, {"member": "Al₃Ta(110)", "rev-vdW-DF2": -0.35, "r²SCAN+rVV10": -0.37, "optB88-vdW": -0.38, "RPBE": 0.02}, {"member": "Al₃Ti(110)", "rev-vdW-DF2": -0.32, "r²SCAN+rVV10": -0.33, "optB88-vdW": -0.35, "RPBE": 0.04}, {"member": "C49-TiSi₂(021)", "rev-vdW-DF2": -0.28, "r²SCAN+rVV10": -0.29, "optB88-vdW": -0.33, "RPBE": 0.07}, {"member": "C54-TiSi₂(111)", "rev-vdW-DF2": -0.31, "r²SCAN+rVV10": -0.34, "optB88-vdW": -0.34, "RPBE": 0.25}, {"member": "C54-TiSi₂(131)", "rev-vdW-DF2": -0.94, "r²SCAN+rVV10": -1.01, "optB88-vdW": -0.98, "RPBE": -0.36}, {"member": "Co(0001)", "rev-vdW-DF2": -0.47, "r²SCAN+rVV10": -0.56, "optB88-vdW": -0.51, "RPBE": 0.15}, {"member": "CoSi₂(110)", "rev-vdW-DF2": -0.55, "r²SCAN+rVV10": -0.62, "optB88-vdW": -0.6, "RPBE": -0.02}, {"member": "CoSi₂(111)", "rev-vdW-DF2": -0.29, "r²SCAN+rVV10": -0.3, "optB88-vdW": -0.33, "RPBE": 0.11}, {"member": "CsCl-type RuSi(110)", "rev-vdW-DF2": -0.48, "r²SCAN+rVV10": -0.58, "optB88-vdW": -0.49, "RPBE": 0.13}, {"member": "Cu(111)", "rev-vdW-DF2": -0.32, "r²SCAN+rVV10": -0.46, "optB88-vdW": -0.37, "RPBE": 0.21}, {"member": "D0₂₃-ZrAl₃(110)", "rev-vdW-DF2": -0.37, "r²SCAN+rVV10": -0.38, "optB88-vdW": -0.4, "RPBE": 0.01}, {"member": "HfN(100)", "rev-vdW-DF2": -0.57, "r²SCAN+rVV10": -0.69, "optB88-vdW": -0.65, "RPBE": 0.01}, {"member": "HfSi(210)", "rev-vdW-DF2": -0.79, "r²SCAN+rVV10": -0.86, "optB88-vdW": -0.83, "RPBE": -0.25}, {"member": "Ir(111)", "rev-vdW-DF2": -0.57, "r²SCAN+rVV10": -0.75, "optB88-vdW": -0.59, "RPBE": 0.13}, {"member": "IrAl(110)", "rev-vdW-DF2": -0.43, "r²SCAN+rVV10": -0.57, "optB88-vdW": -0.43, "RPBE": 0.16}, {"member": "IrSi(011)", "rev-vdW-DF2": -0.48, "r²SCAN+rVV10": -0.6, "optB88-vdW": -0.49, "RPBE": 0.06}, {"member": "MnP-type RhSi(011)", "rev-vdW-DF2": -0.44, "r²SCAN+rVV10": -0.5, "optB88-vdW": -0.47, "RPBE": 0.07}, {"member": "Mo(110)", "rev-vdW-DF2": -0.71, "r²SCAN+rVV10": -0.81, "optB88-vdW": -0.71, "RPBE": -0.01}, {"member": "Mo(111)", "rev-vdW-DF2": -0.6, "r²SCAN+rVV10": -0.7, "optB88-vdW": -0.64, "RPBE": -0.11}, {"member": "Mo(321)", "rev-vdW-DF2": -0.88, "r²SCAN+rVV10": -1.03, "optB88-vdW": -0.89, "RPBE": -0.26}, {"member": "Mo₃Si(110)", "rev-vdW-DF2": -0.52, "r²SCAN+rVV10": -0.57, "optB88-vdW": -0.55, "RPBE": 0.08}, {"member": "Mo₅Si₃(110)", "rev-vdW-DF2": -0.45, "r²SCAN+rVV10": -0.53, "optB88-vdW": -0.45, "RPBE": 0.29}, {"member": "NbSi₂(10-12)", "rev-vdW-DF2": -0.42, "r²SCAN+rVV10": -0.47, "optB88-vdW": -0.44, "RPBE": 0.14}, {"member": "Ni(111)", "rev-vdW-DF2": -0.48, "r²SCAN+rVV10": -0.59, "optB88-vdW": -0.53, "RPBE": 0.14}, {"member": "NiAl(100)", "rev-vdW-DF2": -0.49, "r²SCAN+rVV10": -0.55, "optB88-vdW": -0.52, "RPBE": -0.01}, {"member": "NiAl(110)", "rev-vdW-DF2": -0.32, "r²SCAN+rVV10": -0.36, "optB88-vdW": -0.37, "RPBE": 0.1}, {"member": "NiSi(010)", "rev-vdW-DF2": -0.38, "r²SCAN+rVV10": -0.46, "optB88-vdW": -0.42, "RPBE": 0.15}, {"member": "NiSi(111)", "rev-vdW-DF2": -0.39, "r²SCAN+rVV10": -0.45, "optB88-vdW": -0.42, "RPBE": 0.12}, {"member": "NiSi₂(111)", "rev-vdW-DF2": -0.26, "r²SCAN+rVV10": -0.26, "optB88-vdW": -0.31, "RPBE": 0.11}, {"member": "Ni₂Al₃(10-11)", "rev-vdW-DF2": -0.45, "r²SCAN+rVV10": -0.49, "optB88-vdW": -0.48, "RPBE": -0.03}, {"member": "PtSi(011)", "rev-vdW-DF2": -0.33, "r²SCAN+rVV10": -0.43, "optB88-vdW": -0.36, "RPBE": 0.16}, {"member": "Rh(100)", "rev-vdW-DF2": -0.65, "r²SCAN+rVV10": -0.81, "optB88-vdW": -0.69, "RPBE": -0.01}, {"member": "Rh(111)", "rev-vdW-DF2": -0.6, "r²SCAN+rVV10": -0.76, "optB88-vdW": -0.63, "RPBE": 0.07}, {"member": "Rh(211)", "rev-vdW-DF2": -0.86, "r²SCAN+rVV10": -1.05, "optB88-vdW": -0.87, "RPBE": -0.14}, {"member": "RhAl(110)", "rev-vdW-DF2": -0.48, "r²SCAN+rVV10": -0.6, "optB88-vdW": -0.49, "RPBE": 0.09}, {"member": "Ru(0001)", "rev-vdW-DF2": -0.66, "r²SCAN+rVV10": -0.8, "optB88-vdW": -0.68, "RPBE": 0.01}, {"member": "RuAl(100)", "rev-vdW-DF2": -0.37, "r²SCAN+rVV10": -0.4, "optB88-vdW": -0.4, "RPBE": 0.04}, {"member": "RuAl(110)", "rev-vdW-DF2": -0.69, "r²SCAN+rVV10": -0.79, "optB88-vdW": -0.7, "RPBE": -0.09}, {"member": "ScSi(010)", "rev-vdW-DF2": -0.62, "r²SCAN+rVV10": -0.66, "optB88-vdW": -0.67, "RPBE": -0.15}, {"member": "TaSi₂(10-12)", "rev-vdW-DF2": -0.35, "r²SCAN+rVV10": -0.4, "optB88-vdW": -0.37, "RPBE": 0.21}, {"member": "TiN(100)", "rev-vdW-DF2": -0.46, "r²SCAN+rVV10": -0.55, "optB88-vdW": -0.53, "RPBE": 0.11}, {"member": "TiSi(210)", "rev-vdW-DF2": -0.73, "r²SCAN+rVV10": -0.77, "optB88-vdW": -0.77, "RPBE": -0.16}, {"member": "Ti₅Si₃(0001)", "note": "It has no spin in r²SCAN+rVV10, which would make the slab a stronger magnet. Its energy includes rev-vdW-DF2's change with spin less the clean slab's, of -0.01 eV. It had the program's warning on its electronic state: unconfirmed state. In DFT 2 of its 5 starts didn't stay whole, and the lowest of those became CH3* + Cl*, so this minimum may be a high and short-lived one, whose energy is no guide to how strongly the face binds it.", "rev-vdW-DF2": -0.77, "r²SCAN+rVV10": -0.82, "optB88-vdW": -0.79, "RPBE": -0.2}, {"member": "W(110)", "rev-vdW-DF2": -0.66, "r²SCAN+rVV10": -0.77, "optB88-vdW": -0.67, "RPBE": -0.07}, {"member": "ZrSi₂(021)", "rev-vdW-DF2": -0.47, "r²SCAN+rVV10": -0.48, "optB88-vdW": -0.5, "RPBE": 0.1}, {"member": "hexagonal MoSi₂(10-11)", "rev-vdW-DF2": -0.36, "r²SCAN+rVV10": -0.37, "optB88-vdW": -0.41, "RPBE": 0.1}, {"member": "tetragonal MoSi₂(110)", "rev-vdW-DF2": -0.74, "r²SCAN+rVV10": -0.79, "optB88-vdW": -0.76, "RPBE": -0.11}, {"member": "tetragonal MoSi₂(112)", "rev-vdW-DF2": -0.36, "r²SCAN+rVV10": -0.4, "optB88-vdW": -0.4, "RPBE": 0.07}, {"member": "tetragonal WSi₂(112)", "rev-vdW-DF2": -0.36, "r²SCAN+rVV10": -0.41, "optB88-vdW": -0.4, "RPBE": 0.07}, {"member": "β-Mo₂N(001)", "rev-vdW-DF2": -0.76, "r²SCAN+rVV10": -0.85, "optB88-vdW": -0.8, "RPBE": -0.12}, {"member": "γ-TiAl(110)", "rev-vdW-DF2": -0.33, "r²SCAN+rVV10": -0.35, "optB88-vdW": -0.37, "RPBE": 0.03}, {"member": "δ-Ni₂Si(100)", "rev-vdW-DF2": -0.78, "r²SCAN+rVV10": -0.9, "optB88-vdW": -0.8, "RPBE": -0.24}, {"member": "ε-TaN(10-11)", "rev-vdW-DF2": -1.12, "r²SCAN+rVV10": -1.26, "optB88-vdW": -1.18, "RPBE": -0.46}, {"member": "η₂-CuAl(001)", "rev-vdW-DF2": -0.44, "r²SCAN+rVV10": -0.49, "optB88-vdW": -0.49, "RPBE": 0.01}, {"member": "θ-CuAl₂(001)", "rev-vdW-DF2": -0.32, "r²SCAN+rVV10": -0.34, "optB88-vdW": -0.36, "RPBE": 0.05}, {"member": "θ-CuAl₂(101)", "rev-vdW-DF2": -0.29, "r²SCAN+rVV10": -0.3, "optB88-vdW": -0.34, "RPBE": 0.09}], "agreement": {"margin": 0.05, "all methods but RPBE": {"on_each_member's_sign": {"agree": 57, "disagree": 0}, "on_each_pair's_order": {"agree": 1202, "disagree": 4, "too_close_to_tell": 390}}, "all methods": {"on_each_member's_sign": {"agree": 15, "disagree": 28, "too_close_to_tell": 14}, "on_each_pair's_order": {"agree": 855, "disagree": 191, "too_close_to_tell": 550}}, "r²SCAN+rVV10 against rev-vdW-DF2": {"on_each_member's_sign": {"agree": 57, "disagree": 0}, "on_each_pair's_order": {"agree": 1244, "disagree": 0, "too_close_to_tell": 352}, "mean_difference": -0.0735, "mean_absolute_difference_as_percent_of_the_mean_size": 14.2, "mean_absolute_difference_in_changes_between_members_as_percent_of_their_mean_size": 26.5}, "optB88-vdW against rev-vdW-DF2": {"on_each_member's_sign": {"agree": 57, "disagree": 0}, "on_each_pair's_order": {"agree": 1255, "disagree": 0, "too_close_to_tell": 341}, "mean_difference": -0.0328, "mean_absolute_difference_as_percent_of_the_mean_size": 6.3, "mean_absolute_difference_in_changes_between_members_as_percent_of_their_mean_size": 8.9}, "RPBE against rev-vdW-DF2": {"on_each_member's_sign": {"agree": 15, "disagree": 28, "too_close_to_tell": 14}, "on_each_pair's_order": {"agree": 915, "disagree": 124, "too_close_to_tell": 557}, "mean_difference": 0.532, "mean_absolute_difference_as_percent_of_the_mean_size": 102.9, "mean_absolute_difference_in_changes_between_members_as_percent_of_their_mean_size": 55.9}}}]}